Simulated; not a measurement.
{"formula": "LaSi2", "space_group": "I4_1/amd", "property": "the band gap in LAK, TASK, mTASK or HLE17, semilocal stand-ins for a hybrid", "method": {"name": "a meta-GGA made for gaps, starting from the crystal as relaxed in r²SCAN", "program": "VASP 6.6.1", "settings": {"functional": "TASK"}, "run_in": "TASK", "in_general": "Each meta-GGA is self-consistent on the ground state's structure and magnetic order, without spin–orbit coupling. In our tests against measured gaps, mean errors for s–p semiconductors and wide-gap insulators were: TASK +0.1 and −0.5 eV, mTASK +0.4 and +0.5, LAK −0.2 and −2.4, HLE17 −0.3 and −1.7, and r²SCAN −0.6 and −2.5. All were low for oxides with empty d shells, and TASK averaged −0.7 in oxides and fluorides. VASP gives the levels, and our own scripts find the band edges. Any check in GPAW calls Libxc through a wrapper of our own for LAK and HLE17, and makes some of its PAW files afresh."}, "structure": {"origin_choice": 2, "cell": {"a": 4.381, "c": 13.667}, "sites": [["La", "4a", 0, 0.75, 0.125], ["Si", "8e", 0, 0.25, 0.2897]], "relaxed_in": "r²SCAN", "starting_structure": "a calculated one from the Materials Project"}, "values": {"band_gap_in_TASK_in_eV": 0, "excess_of_the_least_direct_gap_over_the_band_gap_in_TASK_in_eV": null}, "notes_on_the_results": {"notes": ["Band gap in TASK, by VASP, on the structure that r²SCAN gave: none, so it is a metal.", "Band gap in r²SCAN itself, by our DFT code in the ground state: none, so it is a metal."]}, "run_times": {"this_calculation": ["VASP, TASK ground state and band-edge search (6 atoms, 200 k-points): 4.0 min on 16 vCPUs (AMD EPYC)."]}}